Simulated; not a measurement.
{"formula": "PtCu9Au2", "space_group": "P4/mmm", "property": "relaxed structure and formation energy", "method": {"name": "r²SCAN", "program": "dft", "known_error": "On alloys and other crystals with few anions or none in our tests, it missed measured formation enthalpies by 0.05 eV per atom and volumes by 1.5% on average. Its competing phases and elements may have used any of our builds. Put on one zero, their energies agreed within 0.13 meV per atom in nine of ten, but about one magnetic run in fifty ended in another state."}, "notes": ["A learned potential took the relaxation's first steps, and DFT finished it. No distortion of lower symmetry was looked for, except any that an order of spins or orbitals brings, so the crystal may be unstable against one.", "The values with spin–orbit coupling rest on a further run, with no atom moved. All the others leave it out.", "The hull is built from a list of measured and predicted phases of these elements, in the same method. Most of those were relaxed by a learned potential and then loosely by DFT, which in a few left the potential's cell as it was.", "In our tests the cohesive energies of 22 transition metals missed by 0.4 eV per atom on average, and a compound carries its elements' errors in proportion.", "The states at the Fermi level are averaged over about 0.1 eV.", "A label such as Cu1 counts that element's sites, in the structure's order.", "The formation energy is relative to fcc Pt, fcc Cu and fcc Au.", "Our list of phases has no other structure of this formula, so none was compared."], "values": {"formation_energy_eV_per_atom": -0.089, "energy_above_hull_meV_per_atom": 0, "cohesive_energy_eV_per_atom": 4.05, "band_gap_eV": 0.0, "states_at_fermi_level_per_eV_per_atom": 0.22, "unenhanced_sommerfeld_coefficient_mJ_per_K2_per_mol_of_atoms": 0.51, "density_g_per_cm3": 12.52, "volume_Å3_per_atom": 12.83, "magnetic_order": "none", "formation_energy_with_spin_orbit_eV_per_atom": -0.094, "band_gap_with_spin_orbit_eV": 0.0, "states_at_fermi_level_with_spin_orbit_per_eV_per_atom": 0.22, "dimensions_of_bonding": 3, "is_polar": false, "nearest_neighbours_Å": {"Cu–Cu": 2.6, "Pt–Cu": 2.6, "Cu–Au": 2.63}, "neighbours": {"Pt": "12 Cu (8 at 2.60 and 4 at 2.63 Å) [cuboctahedron]", "Cu1": "8 Cu at 2.60 Å and 4 Pt at 2.63 Å [cuboctahedron]", "Cu2": "8 Cu (4 at 2.63 and 4 at 2.64 Å) and 4 Au at 2.64 Å [cuboctahedron]", "Cu3": "4 Au at 2.63 Å and 8 Cu at 2.64 Å [cuboctahedron]", "Cu4": "2 Pt at 2.60 Å, 8 Cu (2 at 2.60, 4 at 2.63 and 2 at 2.64 Å) and 2 Au at 2.64 Å [cuboctahedron]", "Au": "12 Cu (4 at 2.63 and 8 at 2.64 Å) [cuboctahedron]"}, "shortest_distances_of_other_pairs_Å": {"Pt–Au": 3.69, "Pt–Pt": 3.72, "Au–Au": 3.72}, "lowest_mixture_of_other_formulas": [{"formula": "PtCu12Au3", "space_group": "P4/mmm", "share_of_atoms": 0.667, "formation_energy_eV_per_atom": -0.078, "structure_is_from": "Alexandria"}, {"formula": "PtCu6Au", "space_group": "P4/mmm", "share_of_atoms": 0.333, "formation_energy_eV_per_atom": -0.112, "structure_is_from": "Alexandria"}], "energy_above_that_mixture_meV_per_atom": 0}, "structure": {"cell": {"a": 3.718, "c": 11.139}, "sites": [["Pt", "1a", 0, 0, 0], ["Cu", "1c", 0.5, 0.5, 0], ["Cu", "2e", 0, 0.5, 0.5], ["Cu", "2h", 0.5, 0.5, 0.3311], ["Cu", "4i", 0, 0.5, 0.1626], ["Au", "2g", 0, 0, 0.3314]], "relaxed_in": "r²SCAN", "before_relaxation": {"source": "a calculated one from the Alexandria database", "space_group": "P4/mmm", "cell": {"a": 3.777, "c": 11.202}, "sites": [["Pt", "1a", 0, 0, 0], ["Cu", "1c", 0.5, 0.5, 0], ["Cu", "2e", 0, 0.5, 0.5], ["Cu", "2h", 0.5, 0.5, 0.3311], ["Cu", "4i", 0, 0.5, 0.1624], ["Au", "2g", 0, 0, 0.3313]]}}, "notes_on_the_results": {"notes": ["The relaxed crystal is itself among the listed phases, one from Alexandria.", "No lower state came from starting with parallel spins."]}, "run_times": {"relaxation_and_ground_state": ["The learned potential PET-MAD, first guess at the structure, which DFT may not use (12 atoms): 12 s on 4 vCPUs (AMD EPYC).", "r²SCAN single point, 5 runs (12 atoms): from 12 s (196 k-points, light settings) to 30 s (588 k-points) on 4 vCPUs (AMD EPYC), summing to 98 s.", "r²SCAN relaxation (12 atoms, 256 k-points, 5 steps): 11 s on 16 vCPUs (AMD EPYC).", "r²SCAN single point with band energies (12 atoms, 288 k-points, bands at 149 k-points): 17 s on 16 vCPUs (AMD EPYC).", "r²SCAN single point with density of states (12 atoms, 128 k-points, 1,024-point k-mesh for the density of states): 20 s on 4 vCPUs (AMD EPYC).", "r²SCAN+SOC single point with density of states (12 atoms, 128 k-points, 1,024-point k-mesh for the density of states): 33 s on 16 vCPUs (AMD EPYC).", "Together these used 25 vCPU-minutes."]}}